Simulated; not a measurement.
{"molecule": "Ge(OH)2", "what": "The cross section and rate for the ionisation of dihydroxogermanium by electrons, with its polarisability, in the gas", "formula": "H2GeO2", "ligands": {"OH": "hydroxo"}, "about": "Each species is calculated as one molecule in vacuum, in its lowest form found. Molecules are chosen to fill series, and some have never been made.", "series": ["The ions of M(OH)2, in the gas", "The ions of Ge(OH)X, in the gas", "The ions of GeX2, in the gas", "The ions of GeCp₂₋ₙ(OH)ₙ, in the gas", "The ions of GeHₙ(OH)2, in the gas", "The ions of GeH₂₋ₙ(OH)ₙ, in the gas", "The ions of GeMeₙ(OH)2, in the gas", "The ions of GeMe₂₋ₙ(OH)ₙ, in the gas", "The ions of GeFₙ(OH)2, in the gas", "The ions of GeF₂₋ₙ(OH)ₙ, in the gas", "The ions of GeClₙ(OH)2, in the gas", "The ions of GeCl₂₋ₙ(OH)ₙ, in the gas", "The ions of Ge(hmds)₂₋ₙ(OH)ₙ, in the gas", "The ions of Ge(OH)ₙ, in the gas", "The ions of Ge(OH)₂₋ₙ(Me-amd)ₙ, in the gas", "The ions of Ge(OH)₂₋ₙ(dmamp)ₙ, in the gas"], "method": {"structure": "The lowest form found of the neutral, a singlet, from starts that the learned potential OrbMol-v2 proposed. It was relaxed in ωB97X-D3(BJ), in PySCF.", "cross_section": "The binary-encounter-Bethe (BEB) model of Kim and Rudd (Phys. Rev. A 50, 3954), a formula with no fitted constant, on the binding and kinetic energies of Hartree–Fock orbitals from PySCF 2.15.1. Those are in def2-TZVP. The level with the largest share (95%) of the orbital that ωB97X-D3(BJ)'s ion lacks is moved to ωB97M-V's vertical ionisation energy, as is any that lies above that, and the others keep Hartree–Fock's energies, which are often too deep. The rates depend strongly on those levels, so they're rougher than the peak. It's the total over all the ions that a collision gives, but leaves out excitation followed by autoionisation. Orbitals of like energies are listed together. Atoms beyond Ne have that basis uncontracted, and SBKJC core potentials, after Huo and Kim (Chem. Phys. Lett. 319, 576). Ionisation from those cores is left out.", "on_G₀W₀'s_levels": "The same sum, on ωB97X-D3(BJ)'s orbitals in that basis, with their binding energies from PySCF's G₀W₀ (density-fitted, by analytic continuation), and with no level moved. Each estimates a band of the photoelectron spectrum, without spin–orbit coupling, though beyond about 20 eV a real band often breaks up into satellites. Levels that DFT puts deeper than 40 eV only keep DFT's energies, and are marked so. A level's make-up is Löwdin's, in the free atoms' orbitals.", "dipole_and_polarisability": "ωB97M-V without its VV10 term, in PySCF, with all electrons in x2c-TZVPPall and diffuse functions. The polarisability is the electronic part alone, from the dipole in small static fields."}, "checks_against_measurements": ["On 13 measured peak cross sections of main-group molecules (etchants, CO2 and halides of Si, Ga, Ge and Sn), BEB on Hartree–Fock's levels is off by a mean of 1.54 Å² (20.6%), and it misses the limits that were set beforehand (20% in values, 50% in their differences, and 85% of those with the right sign). Its mean signed error is -9.8%, and its largest is 3.71 Å². Its differences between related molecules are 38% off, and 10 of the 11 that are clearly not zero have the right sign. On those 13, BEB on G₀W₀'s levels is off by 22.7%, and misses the limits too. On 7 more (alcohols, oxides of nitrogen and C2H2), which are too few to judge, the two are off by 12.5% and 20.6%, or 16.1% and 19.5% with a rough value for SiMe4.", "The rates, and the cross sections away from the peak, aren't checked.", "On 240 measured photoelectron bands up to 20 eV, of 50 small closed-shell molecules with no metal (matched in order), G₀W₀ is off by a mean of 0.24 eV (1.6%) and at most 1.0 eV, which passes the limit of 3% that was set beforehand. On 58 measured first bands of closed shells, many with heavy atoms, G₀W₀ is off by a mean of 0.15 eV (1.3%) and at most 0.5 eV, which passes the limit of 3% that was set beforehand. Radicals' aren't checked.", "On 16 measured polarisabilities (of hydrides, halides, three metallocenes and OsO4), ωB97M-V is off by a mean of 0.31 Å³ (3.6%), which passes the limit of 6% that was set beforehand, as do its trends. It had no case like this one, so this counts as unchecked."], "vertical_ionisation_energy_eV": {"ωB97M-V": 10.26, "PBE0-D3(BJ)": 10.13, "r²SCAN-D4": 10.06, "B2GP-PLYP-D3(BJ)": 10.26, "CCSD(T)": 10.36}, "Hartree–Fock_orbitals_[binding_eV,kinetic_eV,electrons]": [[10.4, 27.6, 2, "moved to the ionisation energy"], [13.2, 59.4, 2], [14.2, 52.2, 2], [14.2, 59.1, 2], [15.6, 52.6, 2], [18.3, 49.4, 2], [19.9, 38.9, 2], [35.3, 73.6, 2], [36.1, 68.8, 2], [559.2, 794.5, 4]], "BEB_cross_section_Å²": {"12 eV": 0.239, "15 eV": 0.782, "20 eV": 2.1, "30 eV": 4.18, "50 eV": 5.98, "70 eV": 6.48, "100 eV": 6.46, "200 eV": 5.32, "500 eV": 3.22, "1000 eV": 1.98}, "its_peak": {"eV": 82, "Å²": 6.54}, "BEB_rate_coefficient_for_Maxwellian_electrons_m³_per_s": {"kT = 2 eV": {"value": 1.3e-16, "with_the_methods'_highest_and_lowest_ionisation_energies": [1.2e-16, 1.4e-16]}, "kT = 3 eV": {"value": 1.1e-15, "with_the_methods'_highest_and_lowest_ionisation_energies": [1.1e-15, 1.2e-15]}, "kT = 5 eV": {"value": 7.6e-15, "with_the_methods'_highest_and_lowest_ionisation_energies": [7.5e-15, 8e-15]}, "kT = 10 eV": {"value": 4.2e-14, "with_the_methods'_highest_and_lowest_ionisation_energies": [4.1e-14, 4.3e-14]}}, "on_G₀W₀'s_levels": {"G₀W₀_levels_[binding_eV,kinetic_eV,electrons,make-up]": [[10.3, 34.0, 2, "35% Ge 4s, 35% O 2p"], [11.7, 60.9, 2, "99% O 2p"], [12.7, 50.8, 2, "85% O 2p"], [12.8, 60.6, 2, "91% O 2p"], [14.2, 51.3, 2, "67% O 2p"], [16.9, 50.9, 2, "71% O 2p"], [18.5, 37.4, 2, "59% O 2p, 30% Ge 4s"], [30.4, 74.3, 2, "75% O 2s"], [31.1, 68.6, 2, "70% O 2s"], [522.7, 793.9, 4, "100% O 1s", "DFT's"]], "BEB_cross_section_Å²": {"12 eV": 0.225, "15 eV": 1.04, "20 eV": 2.59, "30 eV": 4.84, "50 eV": 6.8, "70 eV": 7.32, "100 eV": 7.25, "200 eV": 5.93, "500 eV": 3.57, "1000 eV": 2.19}, "its_peak": {"eV": 80, "Å²": 7.36}, "BEB_rate_coefficient_for_Maxwellian_electrons_m³_per_s": {"kT = 2 eV": 1.5e-16, "kT = 3 eV": 1.4e-15, "kT = 5 eV": 9.2e-15, "kT = 10 eV": 4.9e-14}, "agreement": "Its first level, at 10.30 eV, is within 1% of ωB97M-V's vertical ionisation energy. Its peak is 13% above that on Hartree–Fock's levels, and its rate at kT = 3 eV is 21% above theirs."}, "in_ωB97M-V": {"dipole_moment_D": 2.03, "mean_polarisability_Å³": 6.01}, "atoms_in_ωB97X-D3(BJ)_Å": "Ge 0.000 0.000 0.000; O 1.610 -0.391 -0.637; H 1.907 0.242 -1.302; O -0.218 1.469 -1.015; H -1.053 1.927 -0.884", "run_times": ["ωB97X-D3(BJ) relaxations of a neutral species, with its vibrations, and its single points in four functionals and with spin–orbit coupling, and its ions at that structure, its Hartree–Fock orbitals and its dipole in small fields, in PySCF (5 atoms): 142 s on 4 vCPUs (AMD EPYC).", "ωB97X-D3(BJ) single points of a neutral and its cation, with the neutral's Hartree–Fock orbitals and G0W0 levels, in PySCF (5 atoms): 29 s on 4 vCPUs (Intel Xeon)."]}